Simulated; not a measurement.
{"material": "amorphous SiO₂/largely crystalline HfO₂ with an oxide layer of 50% La and 50% Ta", "family": "dipole layers between amorphous silica and largely crystalline hafnia", "design": {"dopant": "La", "codopant": "Ta", "share": 50}, "added_cations_1e14_per_cm2": {"La": 3.63, "Ta": 3.63}, "method": "Learned potentials made this structure. NEP89 quenched the two films, and PET-MAD relaxed them, and then, with every mass set to 25 u, melted the middle of the stack at 5000 K, held it at 3200 K for 4.5 ps, cooled it to 1400 K in 9 ps and then to 100 K, and relaxed it. r²SCAN in our DFT code at 500 eV (PAW, Γ point, dipole correction) then relaxed it for up to 12 steps, towards 0.12 eV/Å. Atoms tagged 0 stayed where the potentials put them, and those tagged 2 moved as one body. The undoped stacks' and crystalline oxides' values were calculated beforehand in our DFT code, with the same PAW files. A threshold shift is the vacuum step of a blank, which is the same stack with a layer of HfO₂, less this stack's.", "check_against_measurements": {"summary": "This method missed its check against measured shifts twice. At first, against the stack with no layer, only three of La, Al, Y, Mg and Sc had the right sign, where four were asked. The blank was brought in after that, and Ti, Ta, Sr and three lanthanides were tried, the last with Y standing in for them in the melt. Differences between layers were then 0.32 V off (root mean square), where 0.25 was allowed and predicting no change gives 0.44. Against the blank, ten of the 11 shifts were too negative, and two of the three measured as positive weren't reproduced. The most negative shift was about twice the largest reported for it, and for the four new elements with negative measured shifts, differences were no better than predicting none. So the check supports a large change's direction, and not its size. Most measured doses are unknown, and two values are inferred from abstracts. The other elements, and the gap, thickness and energy, are unchecked.", "properties": {"threshold shift": {"bar": "missed, with differences between layers 0.32 V off, where 0.25 was allowed and predicting no change gives 0.44, and two of three measured positive shifts not reproduced", "least_change_taken_as_resolved": "0.75 V"}}}, "limits": "There is no silicon channel, gate metal or fixed charge, and the layer was put at the interface by hand. The potentials have no explicit long-range electrostatics. PET-MAD's energies favour large dipoles more than r²SCAN's do, so it probably exaggerates differences between layers. The slab's free faces can set its gap. The melt's height is fixed by an assumed volume for each oxide, which the added thickness mostly repeats.", "zero_of_the_shifts": "The blank only adds HfO₂ to HfO₂, which should shift nothing, yet its vacuum step lies 0.26 ± 0.05 V from that of the stack with no layer, for an unknown cause. So the zero of these shifts is unsure by about that much, and those from the blank were mostly more negative than the measured ones.", "cells": 128, "threshold_shift_V": {"mean": -0.384, "standard_error": 0.066}, "added_thickness_angstrom": {"mean": 3.129, "standard_error": 0.021}, "slab_gap_r2SCAN_plus_HSE06_opening_eV": {"mean": 4.899, "standard_error": 0.032}, "energy_per_cation_from_crystalline_oxide_eV": {"mean": -0.295, "standard_error": 0.031}, "single_cells_shifts_V": [0.54, -2.17, -1.15, -0.92, -0.13, 1.22, -0.64, -1.36, -0.11, -0.87, -1.79, -0.83, 0.01, 0.1, 0.07, -0.14, -0.07, -0.24, 0.31, -0.22, 0.29, 0.1, 0.82, -1.43, -0.32, 0.27, -1.5, -1.18, -0.47, -0.51, -0.6, -1.3, -1.73, 0.2, 0.92, -1.05, -0.85, -0.92, 0.75, -0.82, -0.48, -0.01, -0.56, -0.69, -0.53, -0.94, 0.57, -0.13, -1.82, -0.22, -1.08, -0.71, -0.21, -0.68, 0.45, -0.26, 0.92, -0.91, -0.87, -2.24, -0.14, -0.37, -1.19, -1.74, -1.09, 0.35, -0.22, -0.49, -0.24, -0.39, -0.97, -0.36, -0.9, 0.01, -0.16, -0.97, -0.07, -0.3, -1.08, 0.15, 0.02, -0.08, -1.28, 0.76, 0.2, -0.7, -0.42, 0.69, -0.53, -1.32, -0.22, -0.02, 1.15, 1.27, 0.2, 0.39, -1.64, -0.77, -0.89, -1.19, -0.04, -0.99, -0.69, -0.74, 0.35, 0.02, 0.88, 0.06, 0.26, -1.79, 0.19, -0.54, -0.94, -1.15, 0.4, 0.33, -0.36, -0.93, 0.01, 0.2, 0.83, 0.39, 0.61, -1.11, -1.46, 0.25, 0.36, -0.97], "report": "Means over 128 cells, each ± its standard error. Of its oxygens, 35% also bind Si and 49% Hf. Its depths have a standard deviation of 1.8 Å.\nTa: effective coordination number 4.9, with Ta–O bonds of 1.93 Å. Of its oxygens, 21% also bind Si and 55% Hf. Its depths have a standard deviation of 1.7 Å.\nAgainst the stack with no layer, Si–O–Si bridges change by −0.8 ± 0.2 a cell, and oxygens on just one Si by +1.8 ± 0.4. Against the blank, whose HfO₂ itself opens about two bridges, they change by +1.2 ± 0.2 and −2.3 ± 0.3.\nThickness added to the stack with no layer: +3.13 ± 0.02 Å. The melt was held 3.10 Å taller, by an assumed 42.8 Å³ for each added cation with its oxygen, so this thickness mostly repeats an input.\nGap of the whole slab: 4.90 ± 0.03 eV, against 5.09 in the blank. It is r²SCAN's mean of 3.84 eV, plus the 1.05 eV that HSE06 adds in 4 of the cells.\nIn r²SCAN the highest filled state lies 95% on O, with 34% in the two unmelted outer layers. In r²SCAN the lowest empty state lies 37% on O, 36% on Ta, 18% on Hf, 7% on La, with 17% in the two unmelted outer layers. A state's shares are as our DFT code divides it among the atoms, and another division would give other shares.\nEnergy to take in a cation from La₂O₃ (space group 164, relaxed in r²SCAN in VASP) and Ta₂O₅ (space group 15, relaxed in r²SCAN in VASP): −0.30 ± 0.03 eV. It includes what the fast quench leaves in the glass.\nr²SCAN's root mean square force on the melted atoms was 0.18 eV/Å before it relaxed them. The largest force left in a cell has a median of 0.10 eV/Å, and is at most 1.76.", "run_times": ["melt and quench of 2 cells with the learned potential PET-MAD, 64 runs (168 atoms): 2,310 to 6,753 s each on 4 vCPUs (AMD EPYC, Intel Xeon).", "r²SCAN relaxation in our DFT code, 128 runs (168 atoms): 128 to 709 s each on 16 vCPUs (AMD EPYC, Intel Xeon).", "HSE06 single point in our DFT code, 4 runs (168 atoms): 451 to 754 s each on 16 vCPUs (AMD EPYC)."]}